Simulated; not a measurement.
{"material": "amorphous Ta₅₁Al₃₁Zr₁₈ oxide", "nominal_atomic_percent": {"Al": 10.0, "O": 67.74, "Ta": 16.45, "Zr": 5.81}, "how_its_cells_were_made": "The learned potential PET-MAD-S 1.6 cooled 6 melts of about 99 atoms (starting temperature 3900 to 4400 K) at 87 to 97 K/ps, with its pressure corrected to DFT's, to 45% of their starting temperature, and then to 300 K in a few ps. VASP, in r²SCAN+rVV10 without spin, then relaxed each glass's atoms and volume at 0 K. Springs kept the hot anions from pairing. So fast a quench leaves more disorder than a real glass has, and the composition may really crystallise or unmix.", "cell": "Number 5 of 6. One cell's values scatter about the glass's.", "atoms_in_the_cell": {"Al": 10, "O": 67, "Ta": 16, "Zr": 6}, "structure": {"method": "A learned potential's quench, last relaxed in r²SCAN+rVV10 by our DFT code.", "cubic_cell_side_angstrom": 10.761, "positions_angstrom": {"Al": [[8.41, 8.94, 3.12], [3.13, 9.38, 9.26], [2.23, 1.4, 9.88], [0.84, 2.99, 4.77], [0.4, 8.37, 2.7], [6.97, 1.09, 7.27], [4.35, 5.5, 2.1], [1.24, 6.12, 1.32], [9.01, 0.52, 9.55], [7.19, 10.6, 4.79]], "O": [[0.36, 7.61, 0.85], [7.67, 5.23, 7.88], [4.16, 3.68, 2.03], [7.9, 8.27, 1.53], [1.07, 4.81, 4.86], [7.3, 3.08, 4.33], [9.55, 1.31, 0.27], [6.34, 2.22, 1.33], [6.03, 0.85, 4.0], [1.62, 0.67, 2.17], [7.3, 0.76, 9.02], [8.3, 4.24, 0.29], [1.62, 8.39, 7.97], [3.76, 8.6, 5.45], [0.27, 4.86, 0.69], [8.22, 0.69, 6.01], [5.97, 7.46, 10.33], [1.07, 6.68, 3.01], [4.81, 4.4, 6.56], [3.1, 0.29, 5.01], [4.13, 7.9, 8.47], [10.14, 9.58, 1.84], [10.4, 2.96, 6.31], [9.39, 5.41, 3.05], [9.22, 9.59, 9.89], [9.8, 3.39, 9.13], [5.24, 7.08, 2.19], [3.89, 5.72, 3.88], [3.99, 1.31, 2.64], [10.47, 9.69, 5.89], [4.51, 3.14, 4.55], [3.45, 8.18, 0.04], [6.91, 8.45, 7.99], [2.4, 5.93, 9.19], [0.73, 7.29, 5.82], [6.9, 8.94, 4.11], [1.29, 2.49, 0.25], [4.3, 9.31, 2.75], [4.75, 10.06, 9.89], [2.35, 2.94, 5.77], [1.53, 9.27, 3.74], [5.14, 5.26, 0.37], [10.58, 5.58, 7.8], [3.72, 1.7, 0.1], [2.68, 2.21, 8.42], [5.97, 3.17, 9.67], [5.44, 5.64, 8.73], [9.79, 2.81, 2.19], [8.58, 10.69, 3.5], [6.06, 10.39, 6.42], [6.8, 6.27, 4.3], [9.15, 5.22, 5.55], [2.79, 5.88, 6.57], [3.5, 10.14, 7.49], [5.39, 2.0, 7.44], [1.94, 10.49, 9.84], [9.87, 0.86, 8.11], [2.93, 5.89, 1.03], [8.65, 6.93, 9.9], [1.37, 0.57, 6.69], [0.0, 1.44, 4.4], [9.74, 7.93, 3.76], [5.63, 7.28, 6.16], [1.71, 3.15, 3.14], [6.47, 4.5, 2.49], [6.41, 10.49, 0.99], [7.68, 2.93, 7.27]], "Ta": [[10.22, 0.7, 6.3], [3.34, 4.55, 5.3], [2.69, 2.46, 1.73], [1.43, 6.55, 7.62], [2.97, 10.51, 3.28], [10.11, 3.3, 0.38], [9.36, 8.26, 0.33], [3.99, 6.5, 10.05], [6.05, 3.91, 7.86], [7.87, 4.87, 3.99], [10.58, 6.2, 4.51], [5.06, 8.82, 7.02], [7.05, 6.88, 8.87], [5.7, 2.5, 3.31], [6.53, 3.97, 0.64], [9.39, 4.06, 7.47]], "Zr": [[3.39, 1.44, 6.84], [1.78, 9.41, 6.07], [5.67, 0.96, 10.4], [10.13, 0.84, 2.49], [5.36, 8.85, 0.94], [5.23, 7.65, 4.16]]}}, "density": {"method": "The volume that VASP's r²SCAN+rVV10 gave after the learned potential's quench.", "known_error": "It was 4% from the measured density (root mean square) in 45 oxide glasses and dense films.", "g_per_cm3": 6.38}, "thermal_conductivity": {"method": "Calculated by the harmonic theory of Allen and Feldman, in r²SCAN+rVV10 without spin, by our plane-wave PAW DFT code. That relaxed the cell's atoms again at its volume, to 0.003 eV/Å, and found its force constants by perturbation theory, at 500 eV and Γ. They were interpolated to 4×4×4 wavevectors, with the long-ranged forces of the Born charges. A mode's diffusivity sums its couplings to the others by the heat flux, and we gave that sum's delta function a Gaussian's standard deviation of 1.2 meV, which is four spacings of the lower half of the modes. The modes have Bose–Einstein statistics, and the structure is frozen at every temperature. Anharmonicity, the long free paths of sound waves, any electrons' heat and a film's interfaces are left out.", "known_error": "It usually reads low, and it failed its check on films. For about 55 bulk oxide glasses at room temperature, it gave a median 0.8 of the measured value, and 0.65 to 1.1 for eight in ten. About a quarter of those were measured as diffusivities, which we multiplied by our own heat capacities. For 19 oxide and nitride films the median was 0.8 too, but that range was 0.5 to 1.6, and it predicted the changes between one laboratory's films no better than assuming none. In–Zn and In–Ga–Zn oxides read 0.45 to 0.75, and no oxide of Hf or Zr could be checked. Other temperatures are nearly unchecked, and the cold values can be much lower still, as Si₃N₄'s was at 100 K.", "at_300_k_w_per_m_k": 0.806, "along_x_y_and_z_at_300_k_w_per_m_k": [0.761, 0.819, 0.837], "by_temperature_w_per_m_k": {"100 K": 0.38, "150 K": 0.536, "200 K": 0.654, "250 K": 0.741, "300 K": 0.806, "400 K": 0.89, "500 K": 0.939, "600 K": 0.969}}, "dielectric_response": {"method": "Perturbation theory in r²SCAN+rVV10 by our DFT code, on a shifted 2×2×2 mesh, with the ions' part from the harmonic modes at Γ. One soft mode can dominate that part in a cell.", "known_error": "These weren't themselves checked against measurements. In 356 oxide cells both constants were a median 2% above those of a method in VASP, whose static constant erred by about 25% against measured oxides. That one was 1.6 to 1.8 times too high for five of nine films with much La or Zr, and only 0.4 to 0.6 of the four highest measured constants, those of Nb₂O₅, SrTa₂O₆, LaLuO₃ and a bismuth borate.", "electronic_dielectric_constant": 4.03, "static_dielectric_constant": 16.8, "mean_born_charges_e": {"Al": 3.17, "O": -2.31, "Ta": 5.8, "Zr": 5.04}}, "run_times": ["r²SCAN+rVV10 relaxation, perturbation theory with a field and Allen–Feldman sums in our DFT code (99 atoms): 459 s on 16 vCPUs (AMD EPYC)."]}